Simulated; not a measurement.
{"formula": "Y4Sb3Te", "space_group": "Pmmm", "property": "plasma frequency and Fermi velocity", "method": {"name": "r²SCAN+rVV10", "program": "The DFT code and BoltzTraP2 26.3.1", "known_error": "In our tests on 28 metals, its plasma frequencies missed the measured ones by 13% in the median and were mostly too high, most of all in the magnets Fe and FeSn, at 1.7 and 2.6 times the measured."}, "notes": ["BoltzTraP2 interpolated the bands from 408 irreducible k-points. The sums over the Fermi surface are at 300 K, without spin–orbit coupling. The plasma frequency is Drude's, unscreened. All electrons are taken to have one mean free path λ, which isn't calculated. Correlations that make electrons heavier are left out."], "values": {"plasma_frequency_eV": 3.6, "rms_fermi_velocity_1e5_m_per_s": 7.81, "resistivity_times_mean_free_path_1e-16_ohm_m2": 30.0, "lowest_plasma_frequency_eV": 3.54, "highest_plasma_frequency_eV": 3.7, "resistivity_times_mean_free_path_along_best_axis_1e-16_ohm_m2": 28.8, "resistivity_times_mean_free_path_along_worst_axis_1e-16_ohm_m2": 30.7}, "structure": {"cell": {"a": 4.365, "b": 6.171, "c": 8.731}, "sites": [["Y", "1a", 0, 0, 0], ["Y", "1c", 0, 0, 0.5], ["Y", "2t", 0.5, 0.5, 0.2419], ["Sb", "1e", 0, 0.5, 0], ["Sb", "2s", 0.5, 0, 0.2518], ["Te", "1g", 0, 0.5, 0.5]], "relaxed_in": "r²SCAN+rVV10", "starting_structure": "a calculated one from the Alexandria database"}, "ground_state": {"method": "r²SCAN+rVV10", "program": "dft", "energy_above_hull_meV_per_atom": 2, "magnetic_order": "none"}, "notes_on_the_results": {"notes": ["The plasma frequency is 3.70 eV along a, 3.56 along b and 3.54 along c, with a root mean square of 3.60. On their own k-mesh, these sums have 0.24 states per eV and atom at the Fermi level.", "The resistivity times λ is 28.8 × 10⁻¹⁶ Ω m² along a, 30.6 along b and 30.7 along c, with a harmonic mean of 30.0."]}, "run_times": {"this_property": ["r²SCAN+rVV10 single point with band energies, 5 runs (8 atoms, 210 k-points): from 9 s (bands at 69 k-points) to 15 s (bands at 320 k-points) on 16 vCPUs (AMD EPYC), summing to 61 s.", "BoltzTraP2, band interpolation and Boltzmann transport, 3 runs (8 atoms, 5 bands): from 5 s (69 irreducible k-points) to 5 s (408 irreducible k-points) on 4 vCPUs (AMD EPYC), summing to 15 s.", "Together these used 17 vCPU-minutes."]}}